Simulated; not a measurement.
{"molecule": "CCl2Br", "what": "The cross section and rate for the ionisation of bromodichloromethyl radical by electrons, with its polarisability, in the gas", "formula": "CBrCl2", "about": "Each species is calculated as one molecule in vacuum, in its lowest form found. Molecules are chosen to fill series, and some have never been made.", "series": ["The ions of MCl2Br, in the gas", "The ions of CBrX2, in the gas", "The ions of CCl2X, in the gas", "The ions of CClₙBr, in the gas", "The ions of CCl₃₋ₙBrₙ, in the gas", "The ions of CCl2Brₙ, in the gas"], "method": {"structure": "The lowest form found of the neutral, a doublet, from starts that the learned potential OrbMol-v2 proposed. It was relaxed in ωB97X-D3(BJ), in PySCF.", "cross_section": "The binary-encounter-Bethe (BEB) model of Kim and Rudd (Phys. Rev. A 50, 3954), a formula with no fitted constant, on the binding and kinetic energies of Hartree–Fock orbitals from PySCF 2.15.1. Those are in def2-TZVP. The level with the largest share (93%) of the orbital that ωB97X-D3(BJ)'s ion lacks is moved to ωB97M-V's vertical ionisation energy, as is any that lies above that, and the others keep Hartree–Fock's energies, which are often too deep. The rates depend strongly on those levels, so they're rougher than the peak. It's the total over all the ions that a collision gives, but leaves out excitation followed by autoionisation. Orbitals of like energies are listed together. Atoms beyond Ne have that basis uncontracted, and SBKJC core potentials, after Huo and Kim (Chem. Phys. Lett. 319, 576). Ionisation from those cores is left out.", "on_G₀W₀'s_levels": "The same sum, on ωB97X-D3(BJ)'s orbitals in that basis, with their binding energies from PySCF's G₀W₀ (density-fitted, by analytic continuation), and with no level moved. Each estimates a band of the photoelectron spectrum, without spin–orbit coupling, though beyond about 20 eV a real band often breaks up into satellites. Levels that DFT puts deeper than 40 eV only keep DFT's energies, and are marked so. A level's make-up is Löwdin's, in the free atoms' orbitals. Each spin has levels of its own, which only roughly stand for the ion's multiplets.", "dipole_and_polarisability": "ωB97M-V without its VV10 term, in PySCF, with all electrons in x2c-TZVPPall and diffuse functions. The polarisability is the electronic part alone, from the dipole in small static fields."}, "checks_against_measurements": ["On 13 measured peak cross sections of main-group molecules (etchants, CO2 and halides of Si, Ga, Ge and Sn), BEB on Hartree–Fock's levels is off by a mean of 1.54 Å² (20.6%), and it misses the limits that were set beforehand (20% in values, 50% in their differences, and 85% of those with the right sign). Its mean signed error is -9.8%, and its largest is 3.71 Å². Its differences between related molecules are 38% off, and 10 of the 11 that are clearly not zero have the right sign. On those 13, BEB on G₀W₀'s levels is off by 22.7%, and misses the limits too. On 7 more (alcohols, oxides of nitrogen and C2H2), which are too few to judge, the two are off by 12.5% and 20.6%, or 16.1% and 19.5% with a rough value for SiMe4.", "The rates, and the cross sections away from the peak, aren't checked.", "On 240 measured photoelectron bands up to 20 eV, of 50 small closed-shell molecules with no metal (matched in order), G₀W₀ is off by a mean of 0.24 eV (1.6%) and at most 1.0 eV, which passes the limit of 3% that was set beforehand. On 58 measured first bands of closed shells, many with heavy atoms, G₀W₀ is off by a mean of 0.15 eV (1.3%) and at most 0.5 eV, which passes the limit of 3% that was set beforehand. Radicals' aren't checked.", "On 16 measured polarisabilities (of hydrides, halides, three metallocenes and OsO4), ωB97M-V is off by a mean of 0.31 Å³ (3.6%), which passes the limit of 6% that was set beforehand, as do its trends. It had no case like this one, so this counts as unchecked."], "vertical_ionisation_energy_eV": {"ωB97M-V": 8.33, "PBE0-D3(BJ)": 8.42, "r²SCAN-D4": 8.34, "B2GP-PLYP-D3(BJ)": 8.32, "CCSD(T)": 8.36}, "Hartree–Fock_orbitals_[binding_eV,kinetic_eV,electrons]": [[9.9, 33.5, 1, "moved to the ionisation energy"], [11.7, 21.5, 2], [12.0, 19.6, 1], [12.5, 22.1, 1], [13.0, 24.8, 2], [13.3, 24.3, 3], [13.8, 24.0, 1], [14.9, 20.7, 1], [16.7, 23.4, 1], [17.2, 25.5, 3], [17.5, 27.4, 1], [21.1, 29.7, 1], [22.7, 31.2, 1], [29.4, 15.3, 2], [30.8, 16.5, 2], [33.3, 19.0, 1], [34.0, 21.8, 1], [310.2, 436.2, 2]], "BEB_cross_section_Å²": {"10 eV": 0.169, "12 eV": 0.393, "15 eV": 1.66, "20 eV": 4.32, "30 eV": 8.01, "50 eV": 11.0, "70 eV": 11.5, "100 eV": 11.0, "200 eV": 8.52, "500 eV": 4.89, "1000 eV": 2.93}, "its_peak": {"eV": 70, "Å²": 11.5}, "BEB_rate_coefficient_for_Maxwellian_electrons_m³_per_s": {"kT = 2 eV": {"value": 3.1e-16, "with_the_methods'_highest_and_lowest_ionisation_energies": [3e-16, 3.1e-16]}, "kT = 3 eV": {"value": 2.4e-15, "with_the_methods'_highest_and_lowest_ionisation_energies": [2.3e-15, 2.4e-15]}, "kT = 5 eV": {"value": 1.5e-14, "with_the_methods'_highest_and_lowest_ionisation_energies": [1.5e-14, 1.5e-14]}, "kT = 10 eV": {"value": 8.1e-14, "with_the_methods'_highest_and_lowest_ionisation_energies": [8e-14, 8.1e-14]}}, "on_G₀W₀'s_levels": {"G₀W₀_levels_[binding_eV,kinetic_eV,electrons,make-up]": [[8.6, 35.6, 1, "41% C 2p, 32% Cl 3p"], [11.2, 22.4, 2, "68% Br 4p, 32% Cl 3p"], [11.4, 20.2, 1, "79% Br 4p, 20% Cl 3p"], [11.8, 21.4, 1, "67% Br 4p, 31% Cl 3p"], [12.3, 24.7, 2, "88% Cl 3p"], [12.6, 24.2, 3, "78% Cl 3p"], [12.9, 23.9, 1, "92% Cl 3p"], [14.2, 21.2, 1, "60% Cl 3p, 27% C 2p"], [15.2, 23.9, 1, "45% C 2p, 43% Cl 3p"], [15.9, 24.5, 2, "32% Cl 3p, 29% Br 4p"], [16.3, 27.3, 2, "60% Cl 3p, 24% C 2p"], [19.4, 30.7, 1, "34% Cl 3p, 25% Cl 3s"], [20.1, 31.5, 1, "30% Cl 3p, 27% Cl 3s"], [25.4, 15.4, 2, "66% Br 4s"], [26.2, 16.8, 2, "77% Cl 3s, 22% C 2p"], [28.7, 20.7, 2, "50% Cl 3s, 30% C 2s"], [283.9, 435.8, 2, "100% C 1s", "DFT's"]], "BEB_cross_section_Å²": {"10 eV": 0.123, "12 eV": 0.44, "15 eV": 2.07, "20 eV": 5.1, "30 eV": 9.17, "50 eV": 12.3, "70 eV": 12.7, "100 eV": 12.1, "200 eV": 9.3, "500 eV": 5.29, "1000 eV": 3.17}, "its_peak": {"eV": 68, "Å²": 12.7}, "BEB_rate_coefficient_for_Maxwellian_electrons_m³_per_s": {"kT = 2 eV": 3.4e-16, "kT = 3 eV": 2.8e-15, "kT = 5 eV": 1.8e-14, "kT = 10 eV": 9.3e-14}, "agreement": "Its first level, at 8.62 eV, is 3% above ωB97M-V's vertical ionisation energy without its spin–orbit shift. Its peak is 11% above that on Hartree–Fock's levels, and its rate at kT = 3 eV is 16% above theirs."}, "in_ωB97M-V": {"dipole_moment_D": 0.19, "mean_polarisability_Å³": 9.48}, "atoms_in_ωB97X-D3(BJ)_Å": "C 0.000 0.000 0.000; Cl 1.027 -0.955 -0.957; Cl 0.206 1.683 -0.070; Br -0.618 -0.729 1.596", "run_times": ["ωB97X-D3(BJ) relaxations of a neutral species, with its vibrations, and its single points in four functionals and with spin–orbit coupling, and its ions at that structure, its Hartree–Fock orbitals and its dipole in small fields, in PySCF (4 atoms): 301 s on 4 vCPUs (AMD EPYC).", "ωB97X-D3(BJ) single points of a neutral and its cation, with the neutral's Hartree–Fock orbitals and G0W0 levels, in PySCF (4 atoms): 54 s on 4 vCPUs (AMD EPYC)."]}